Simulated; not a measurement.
{"formula": "Ni3Cu", "space_group": "R-3m", "property": "magnetic ground state among collinear orders", "method": {"name": "r²SCAN", "program": "dft", "known_error": "On metals of V to Ni other than oxides and halides in our tests, it told rightly whether a magnet has a net moment or is an antiferromagnet in 82 of 96, made strong magnets' net moments 14% too large on average, and gave moments to 13 of 22 that have no magnetic order. Its competing phases and elements may have used any of our builds. Put on one zero, their energies agreed within 0.13 meV per atom in nine of ten, but about one magnetic run in fifty ended in another state."}, "notes": ["The moments are spins alone, and a site's is that within a sphere whose radius is about 0.4 of its atom's shortest bond.", "Moments that are too large can reverse the polarisation's sign, as they do in iron.", "In our tests r²SCAN made most magnetic metals' net moments too large, a few by over half. A weak moment can be several times too large, and even a large one may not be real."], "caution": "Some of these results are doubtful; see the notes after them.", "values": {"magnetic_order": "ferromagnetic", "kind_of_order_is_decided_in_this_method": true, "net_moment_μB_per_formula_unit": 1.59, "magnetisation_T": 0.43, "site_moments_μB": {"Ni": 0.58}, "spin_polarisation_at_fermi_level_percent": -66, "list_of_orders": [{"order": "parallel spins", "energy_meV_per_magnetic_atom": 0}, {"order": "spins opposed in none of the Ni–Ni pairs at 2.41 Å, half at 3.93 Å and 2/3 at 4.61 Å (0.5 μB on only 2/3 of the Ni)", "energy_meV_per_magnetic_atom": 25}, {"order": "spins opposed in 28% of the Ni–Ni pairs at 2.41 Å, half at 3.93 Å and 57% at 4.61 Å (0.4 μB on Ni)", "energy_meV_per_magnetic_atom": 28}, {"order": "spins opposed in 5/9 of the Ni–Ni pairs at 2.41 Å, 2/3 at 3.93 Å and 5/9 at 4.61 Å (0.2 μB on Ni)", "energy_meV_per_magnetic_atom": 33}, {"order": "spins opposed in all of the Ni–Ni pairs at 2.41 Å and 1/3 at 4.61 Å (0.3 μB on only 1/3 of the Ni)", "energy_meV_per_magnetic_atom": 37}]}, "structure": {"cell": {"a": 7.865, "c": 2.408}, "sites": [["Ni", "9d", 0.5, 0, 0.5], ["Cu", "3b", 0, 0, 0.5]], "relaxed_in": "r²SCAN", "starting_structure": "a calculated one from the Alexandria database"}, "ground_state": {"method": "r²SCAN", "program": "dft", "energy_above_hull_meV_per_atom": 123}, "notes_on_the_results": {"notes": ["By their coarse meshes of k-points, the list's energies can be several meV off.", "The polarisation is averaged over about 0.1 eV, and is negative since it favours the minority spin.", "The search of magnetic orders also led to another form, with space group C2/m and 10.78 Å³ per atom, which is 9 meV per atom lower. That form is ferromagnetic, with moments of up to 0.66 μB within atomic spheres.", "Another structure of this formula, one from Alexandria in space group R-3m too but with its atoms arranged differently, lies 98 meV per atom below the crystal.", "This is the lowest state, but for one that is told of below, found from ten collinear starts. The list's distances and energies, per Ni, are from rougher runs with fewer k-points, on the structure relaxed from parallel spins. With the two compared states relaxed and with the full k-points, the best other state lies 9.5 meV per Ni higher. The list leaves out further states, from +35 up.", "The best other state, which lay at +25 meV per Ni in the rougher runs, has relaxed into a structure that differs from the ground state's by a strain of up to 7.8%. A start with parallel spins that is relaxed from there ends in another form, 9 meV per atom below the one whose results are given here. So the difference between the orders holds a change of structure, and isn't only a coupling of the spins."]}}